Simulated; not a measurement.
{"material": "amorphous Hf₇₀Nb₃₀ oxide", "family": "amorphous high-κ oxides", "design": {"base": "Hf", "second": "Nb", "second_percent": 30, "third": null, "third_percent": 0, "fourth": null, "fourth_percent": 0, "nitrogen": 0}, "nominal_atomic_percent": {"Hf": 22.22, "Nb": 9.52, "O": 68.25}, "method": "One cell of this glass, which learned potentials quenched from the melt and DFT then relaxed. One cell's values scatter about the glass's. Springs kept the hot anions from pairing. So fast a quench leaves more disorder than a real glass has, and the composition may really crystallise or unmix. VASP then calculated the cells in r²SCAN+rVV10 at one k-point, without spin. A cell counts as relaxed if no force is over 0.15 eV/Å. A learned potential proposes how the ions follow a strain or a field, and directions in which it slides are pinned. That can leave one cell's modulus a fifth too high. The moduli are Voigt's averages, an upper bound. Neighbours are counted within 1.32 times the cation's usual distance to its three nearest anions, and their means are over the cations. The mean bond length averages each kind of bond's median. The formation energy is from the elements' crystals and molecules, whose runs had their own cutoff and k-meshes, with no correction. The electrons' responses are plain r²SCAN's. The spectrum is of independent electrons on a finer mesh, with the empty bands raised by HSE06's shift. Tauc's line is fitted where α is 30,000 to 200,000 per cm, and no gap is given where it ends well below the cells' lowest transitions. The index is at 633 nm, from ε∞ in a finite field, with that spectrum's dispersion.", "check_against_measurements": {"summary": "Against measurements on dense films and bulk glasses of oxides and oxynitrides, this method's mean error, and its root-mean-square error in a change, were: density 1% low and 5% (45 cases); Young's modulus 18% low and 21% (29 cases); index 1% high and 3% (34 cases); dielectric constant κ 3% low and 37% (76 cases); Tauc gap 13% low and 23% (31 cases, and 1 with no value). Over amorphous materials of all sorts, they were 1% high and 2% for 50 bond lengths, and 1% high and 13% for 53 coordination numbers. No formation energy or thermal conductivity was compared.", "properties": {"density": {"bar": "met", "least_change_taken_as_resolved": "12%"}, "Young's modulus": {"bar": "missed, with an error in a change of 21% (23% among films), against a bar of 11% and 64% for predicting no change", "least_change_taken_as_resolved": "26%"}, "refractive index": {"bar": "missed, with an error in a change of 4.1% among films, against a bar of 3.5% and 19% for predicting no change", "least_change_taken_as_resolved": "7%"}, "dielectric constant κ": {"bar": "missed, with an error in a change of 37% (45% among films), against a bar of 15% and 90% for predicting no change", "least_change_taken_as_resolved": "57%"}, "Tauc gap": {"bar": "missed, with an error in a change of 23%, against a bar of 9% and 39% for predicting no change", "least_change_taken_as_resolved": "26%"}, "mean bond length": {"bar": "missed, with an error in a change of 2.7% among films, against a bar of 2% and 22% for predicting no change", "least_change_taken_as_resolved": "4%"}, "mean coordination number": {"bar": "missed, with an error in a change of 13% (15% among films), against a bar of 10% and 69% for predicting no change", "least_change_taken_as_resolved": "17%"}}}, "atoms_in_the_cell": {"Hf": 23, "Nb": 10, "O": 71}, "density_g_per_cm3": 7.732, "youngs_modulus_gpa": 117.626, "mean_coordination": 6.485, "mean_bond_length_angstrom": 2.081, "formation_energy_ev_per_atom": -3.434, "static_dielectric_constant": 20.78, "refractive_index": 2.146, "tauc_gap_ev": 4.134, "bulk_modulus_gpa": 113.443, "shear_modulus_gpa": 44.314, "electronic_dielectric_constant": 4.43, "hse06_gap_between_levels_at_gamma_ev": 4.248, "failures": [], "structure_from_the_learned_potential": {"cubic_cell_side_angstrom": 11.012, "positions_angstrom": {"Hf": [[5.984, 8.57, 7.164], [2.359, 2.036, 2.702], [1.523, 5.522, 6.557], [3.065, 7.072, 0.902], [7.502, 2.53, 2.986], [0.966, 6.984, 3.877], [6.819, 10.242, 3.946], [2.828, 4.312, 10.174], [4.851, 9.713, 9.981], [8.543, 10.236, 8.245], [5.03, 1.261, 0.949], [4.226, 7.628, 4.083], [9.735, 4.654, 5.218], [4.708, 5.518, 7.366], [8.151, 10.904, 0.441], [4.611, 4.235, 2.288], [2.354, 7.982, 8.845], [7.5, 7.141, 9.718], [7.341, 3.489, 10.576], [4.301, 3.052, 5.291], [6.793, 5.882, 4.597], [9.776, 7.26, 7.152], [9.274, 2.323, 8.393]], "Nb": [[10.556, 10.413, 3.232], [10.477, 2.758, 0.4], [10.962, 5.518, 9.549], [6.627, 7.808, 1.753], [9.251, 5.981, 1.647], [2.985, 10.51, 4.123], [9.038, 1.188, 5.419], [0.68, 10.624, 6.905], [6.173, 1.438, 8.244], [2.596, 0.732, 9.098]], "O": [[4.335, 4.475, 8.978], [0.721, 4.162, 10.933], [4.218, 8.847, 8.213], [1.586, 9.927, 8.618], [10.713, 1.646, 9.988], [10.084, 6.075, 3.304], [0.484, 7.166, 8.488], [2.542, 8.727, 3.476], [1.348, 0.159, 3.109], [3.769, 0.546, 2.441], [9.233, 6.371, 8.983], [8.531, 1.964, 0.827], [6.204, 3.238, 1.328], [6.906, 9.713, 5.861], [2.09, 6.346, 10.221], [3.176, 8.614, 10.593], [2.443, 2.386, 9.743], [5.279, 2.121, 6.815], [10.821, 0.255, 5.192], [7.354, 3.107, 8.505], [2.686, 6.602, 4.9], [7.938, 8.252, 7.844], [3.091, 1.422, 4.73], [4.271, 0.521, 8.42], [7.783, 1.001, 7.118], [0.333, 7.262, 5.829], [5.773, 4.632, 5.884], [4.722, 9.8, 4.357], [5.727, 2.149, 10.074], [1.765, 6.454, 2.139], [10.223, 9.282, 7.298], [3.579, 0.147, 10.788], [3.178, 4.278, 6.381], [9.423, 2.126, 3.83], [6.021, 6.763, 8.321], [6.493, 8.004, 3.758], [10.053, 0.637, 7.521], [3.104, 3.7, 3.537], [9.049, 4.171, 1.342], [1.586, 1.161, 7.464], [5.99, 8.168, 10.803], [9.481, 3.865, 9.778], [8.846, 10.394, 4.182], [7.03, 5.365, 10.494], [6.131, 10.801, 0.077], [6.388, 10.302, 8.467], [3.008, 6.648, 7.52], [8.207, 0.916, 9.539], [8.519, 6.328, 5.697], [10.511, 6.309, 0.282], [8.255, 7.41, 0.675], [7.359, 6.098, 2.471], [1.389, 4.613, 8.55], [7.418, 9.484, 1.994], [8.641, 9.492, 10.087], [7.966, 4.255, 4.169], [5.286, 7.201, 5.839], [9.871, 10.754, 1.567], [3.506, 2.796, 1.13], [0.582, 2.311, 1.802], [5.593, 3.053, 3.698], [4.636, 7.873, 1.977], [2.083, 10.025, 5.761], [4.973, 5.795, 3.506], [0.669, 4.83, 4.797], [4.013, 5.338, 0.658], [10.907, 8.659, 3.254], [6.582, 0.793, 2.311], [7.245, 1.228, 4.653], [10.462, 5.202, 7.092], [9.463, 2.903, 6.343]]}}, "structure_relaxed_by_dft": {"cubic_cell_side_angstrom": 10.984, "positions_angstrom": {"Hf": [[5.932, 8.569, 7.129], [2.348, 2.047, 2.709], [1.532, 5.529, 6.566], [3.064, 7.064, 0.906], [7.484, 2.53, 2.976], [0.945, 6.932, 3.868], [6.81, 10.216, 3.949], [2.833, 4.297, 10.195], [4.82, 9.705, 9.966], [8.462, 10.202, 8.095], [5.028, 1.266, 0.957], [4.203, 7.597, 4.102], [9.721, 4.629, 5.202], [4.718, 5.502, 7.387], [8.151, 10.831, 0.361], [4.61, 4.24, 2.29], [2.346, 7.963, 8.835], [7.517, 7.223, 9.696], [7.346, 3.53, 10.57], [4.282, 3.065, 5.279], [6.787, 5.855, 4.593], [9.726, 7.224, 7.128], [9.258, 2.302, 8.348]], "Nb": [[10.542, 10.362, 3.168], [10.442, 2.73, 0.389], [10.946, 5.474, 9.503], [6.606, 7.796, 1.762], [9.205, 5.953, 1.612], [3.001, 10.489, 4.102], [9.032, 1.181, 5.384], [0.672, 10.571, 6.875], [6.134, 1.448, 8.244], [2.544, 0.729, 9.11]], "O": [[4.341, 4.443, 8.988], [0.734, 4.132, 10.914], [4.171, 8.863, 8.191], [1.547, 9.887, 8.611], [10.692, 1.624, 9.929], [10.034, 6.033, 3.276], [0.519, 7.098, 8.402], [2.535, 8.725, 3.483], [1.35, 0.156, 3.095], [3.768, 0.55, 2.462], [9.223, 6.385, 8.975], [8.486, 1.92, 0.766], [6.201, 3.244, 1.334], [7.016, 9.725, 5.903], [2.075, 6.327, 10.21], [3.163, 8.608, 10.578], [2.43, 2.381, 9.749], [5.254, 2.132, 6.812], [10.801, 0.211, 5.142], [7.357, 3.092, 8.518], [2.662, 6.608, 4.932], [7.89, 8.193, 7.771], [3.073, 1.429, 4.733], [4.225, 0.549, 8.426], [7.746, 1.046, 7.086], [0.289, 7.236, 5.792], [5.766, 4.619, 5.888], [4.736, 9.772, 4.432], [5.724, 2.158, 10.068], [1.793, 6.404, 2.155], [10.187, 9.237, 7.274], [3.552, 0.149, 10.795], [3.179, 4.289, 6.385], [9.426, 2.138, 3.8], [5.962, 6.816, 8.35], [6.49, 7.988, 3.765], [9.989, 0.623, 7.399], [3.103, 3.707, 3.54], [8.989, 4.125, 1.295], [1.532, 1.152, 7.48], [5.961, 8.166, 10.813], [9.483, 3.861, 9.728], [8.836, 10.372, 4.111], [7.092, 5.422, 10.51], [6.123, 10.795, 0.064], [6.327, 10.298, 8.418], [3.027, 6.63, 7.526], [8.229, 0.84, 9.463], [8.495, 6.289, 5.684], [10.494, 6.25, 0.282], [8.272, 7.449, 0.714], [7.307, 6.067, 2.453], [1.406, 4.572, 8.542], [7.363, 9.489, 1.983], [8.504, 9.37, 9.966], [7.946, 4.229, 4.152], [5.285, 7.172, 5.83], [9.864, 10.695, 1.487], [3.495, 2.803, 1.135], [0.572, 2.282, 1.788], [5.583, 3.055, 3.695], [4.615, 7.859, 2.011], [2.093, 10.004, 5.76], [4.949, 5.779, 3.528], [0.682, 4.826, 4.782], [4.031, 5.349, 0.664], [10.881, 8.604, 3.176], [6.524, 0.794, 2.346], [7.24, 1.229, 4.643], [10.436, 5.164, 7.088], [9.454, 2.893, 6.314]]}}, "run_times": ["melt and quench on the learned potential PET-MAD-S 1.6, 6 runs (101 to 104 atoms): 3,497 to 11,283 s each on 4 vCPUs (AMD EPYC, Intel Xeon).", "r²SCAN+rVV10 relaxation in VASP, 6 runs (101 to 104 atoms): 577 to 1,253 s each on 16 vCPUs (AMD EPYC, Intel Xeon).", "r²SCAN response to a field in VASP, 4 runs (101 to 104 atoms): 1,268 to 1,672 s each on 16 vCPUs (Intel Xeon).", "r²SCAN+rVV10 force constants in VASP, 4 runs (101 to 104 atoms): 548 to 858 s each on 16 vCPUs (AMD EPYC, Intel Xeon).", "r²SCAN+rVV10 elastic constants in VASP, 6 runs (101 to 104 atoms): 1,231 to 2,307 s each on 16 vCPUs (AMD EPYC, Intel Xeon).", "HSE06 levels in VASP, 4 runs (101 to 104 atoms): 237 to 484 s each on 16 vCPUs (AMD EPYC, Intel Xeon).", "r²SCAN optical spectrum in VASP, 4 runs (101 to 104 atoms): 596 to 1,084 s each on 16 vCPUs (AMD EPYC, Intel Xeon)."]}